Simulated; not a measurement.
{"material": "amorphous SiO₂/largely crystalline HfO₂ with an oxide layer of 75% Y and 25% La", "family": "dipole layers between amorphous silica and largely crystalline hafnia", "design": {"dopant": "Y", "codopant": "La", "share": 25}, "added_cations_1e14_per_cm2": {"La": 1.81, "Y": 5.44}, "method": "Learned potentials made this structure. NEP89 quenched the two films, and PET-MAD relaxed them, and then, with every mass set to 25 u, melted the middle of the stack at 5000 K, held it at 3200 K for 4.5 ps, cooled it to 1400 K in 9 ps and then to 100 K, and relaxed it. r²SCAN at 500 eV (PAW, Γ point, dipole correction) then relaxed it for up to 12 steps, towards 0.12 eV/Å. Atoms tagged 0 stayed where the potentials put them, and those tagged 2 moved as one body. The undoped stacks' and crystalline oxides' values were calculated beforehand in the DFT code, with the same PAW files. A threshold shift is the vacuum step of a blank, which is the same stack with a layer of HfO₂, less this stack's.", "check_against_measurements": "This method missed its check: for six elements, differences between mean shifts were 0.32 V off, where 0.25 was allowed and predicting no change gives 0.44. That supports a large change's direction, and not its size. The other quantities are unchecked. Measured with Y alone, in other stacks: −0.14 V for 0.1 nm of its oxide, and −0.22 V for 0.7 nm (Zheng et al., IEEE Transactions on Electron Devices, 2022).", "limits": "There is no silicon channel, gate metal or fixed charge, and the layer was put at the interface by hand. The potentials have no explicit long-range electrostatics. PET-MAD's energies favour large dipoles more than r²SCAN's do, so it probably exaggerates differences between layers. The slab's free faces can set its gap. The melt's height is fixed by an assumed volume for each oxide, which the added thickness mostly repeats.", "note": "This is one small glass. Its step scatters from glass to glass by 0.6 to 1.2 V, depending on the layer, so only the mean of many is a prediction. A state's shares are as the DFT code divides it among the atoms, and another division would give other shares.", "zero_of_the_shifts": "The blank only adds HfO₂ to HfO₂, which should shift nothing, yet its vacuum step lies 0.26 ± 0.05 V from that of the stack with no layer, for an unknown cause. So the zero of these shifts is unsure by about that much, and those from the blank were mostly more negative than the measured ones.", "threshold_shift_of_all_cells_V": {"mean": -0.357, "standard_error": 0.072, "cells": 128, "mean_from_the_stack_with_no_layer": -0.092}, "r2SCAN": {"vacuum_step_hafnia_less_silica_eV": -1.076, "slab_gap_eV": 4.04, "highest_filled_state_shares": {"O": 0.95, "Si": 0.01, "Hf": 0.04, "Y": 0.0, "La": 0.0}, "lowest_empty_state_shares": {"O": 0.56, "Si": 0.02, "Hf": 0.11, "Y": 0.27, "La": 0.04}, "threshold_shift_V": -0.848, "largest_force_left_eV_per_angstrom": 0.094, "dopants": {"La": {"effective_coordination_number": 4.48, "oxygen_bond_angstrom": 2.385, "share_of_its_oxygens_on_Si": 0.67, "share_of_its_oxygens_on_Hf": 0.22}, "Y": {"effective_coordination_number": 5.01, "oxygen_bond_angstrom": 2.246, "share_of_its_oxygens_on_Si": 0.33, "share_of_its_oxygens_on_Hf": 0.62}}, "Si_O_Si_bridges": 42, "oxygens_on_one_Si": 12, "O_O_bonds": 0}, "structure_from_the_learned_potentials": {"cell_angstrom": [10.5, 10.5, 29.0], "elements": "O O O O O Si O Si O O O O Si O Si O Si O Si O O O O Si O Si Si Si O Si O O O Si O Si Si O Si Si O O Si O O Si O Si O O O O O O O Si Si O O O O Si O O O O O O Si O O Si O O O O Hf O Hf Hf Hf Hf O O O O O O O Hf O O O O O O Hf O Hf Hf O O O O O O Hf O O O O Hf O Hf O O O Hf O Hf O O O O Hf O O O O O Hf Hf Hf O O Hf Hf O O Hf O Hf Hf Hf O Y O Y La O Y La Y O O Y O O O O O O O Y", "tags": "11101000101010011001111111101001000111111101001000110011101000000100001011211122222121222121112122121111212211212121222222112212221211111211211211111111111111111111", "positions_angstrom": [[3.864, 1.879, 10.055], [2.403, 7.947, 9.937], [5.679, 5.711, 11.437], [7.817, 4.798, 7.861], [8.616, 3.183, 11.392], [1.522, 1.25, 6.11], [5.402, 3.393, 7.604], [4.64, 0.647, 6.242], [5.051, 8.024, 16.787], [2.52, 8.545, 5.29], [4.072, 4.671, 9.647], [1.077, 5.396, 6.591], [4.38, 0.562, 9.285], [9.558, 6.74, 7.822], [8.636, 4.002, 6.705], [9.495, 0.846, 8.972], [1.243, 8.448, 10.989], [3.071, 0.876, 5.996], [10.462, 2.067, 8.464], [0.804, 7.268, 11.942], [0.408, 4.41, 11.992], [7.514, 6.63, 9.685], [4.361, 0.961, 12.59], [9.946, 3.844, 10.791], [9.818, 0.467, 11.623], [1.876, 4.15, 12.641], [4.481, 6.774, 15.848], [1.106, 8.886, 6.008], [7.948, 6.693, 12.357], [4.436, 5.568, 5.609], [0.708, 10.421, 5.548], [1.656, 9.731, 12.004], [4.964, 9.688, 5.608], [10.241, 6.297, 6.403], [1.336, 2.779, 5.505], [6.672, 9.669, 11.05], [4.387, 4.816, 11.227], [8.028, 9.617, 10.192], [3.785, 2.103, 11.673], [9.498, 10.277, 10.177], [2.356, 2.696, 12.081], [0.352, 2.863, 9.817], [2.011, 4.146, 6.137], [0.046, 9.053, 10.052], [1.316, 8.785, 7.634], [4.153, 4.334, 8.089], [5.349, 10.426, 15.368], [5.995, 3.208, 6.08], [0.04, 7.7, 5.625], [4.352, 5.691, 7.23], [9.606, 5.117, 9.843], [6.048, 8.183, 11.273], [7.597, 3.036, 5.974], [9.241, 5.176, 5.736], [3.028, 10.215, 9.142], [0.374, 0.007, 12.802], [6.879, 6.762, 11.186], [9.753, 3.099, 7.446], [5.544, 10.439, 10.194], [5.626, 4.54, 5.215], [3.855, 8.33, 7.529], [4.02, 8.399, 5.899], [4.667, 7.1, 5.163], [5.421, 1.825, 5.476], [1.115, 1.322, 7.655], [0.746, 1.202, 13.763], [2.792, 3.655, 7.49], [5.012, 0.698, 7.826], [2.661, 8.774, 8.552], [3.067, 4.83, 5.095], [4.885, 3.36, 11.83], [8.626, 5.834, 8.791], [9.496, 0.834, 16.222], [7.722, 5.405, 18.155], [2.286, 2.014, 23.903], [0.622, 5.558, 18.13], [4.036, 9.656, 19.787], [5.582, 8.322, 19.534], [7.536, 8.412, 23.476], [2.284, 5.825, 22.381], [0.536, 8.413, 23.479], [0.536, 3.161, 23.478], [7.536, 6.939, 22.088], [9.274, 0.322, 20.23], [0.535, 9.663, 21.894], [5.687, 3.193, 19.496], [0.536, 1.69, 22.089], [5.787, 7.267, 23.902], [0.536, 4.413, 21.896], [6.0, 6.77, 18.249], [9.284, 9.706, 23.85], [2.23, 0.347, 20.223], [2.156, 5.548, 20.244], [10.133, 9.402, 13.755], [9.285, 2.014, 23.902], [7.696, 7.943, 18.168], [4.036, 8.412, 23.48], [7.535, 1.689, 22.088], [7.407, 9.461, 19.74], [5.785, 5.825, 22.381], [2.216, 1.051, 16.454], [0.505, 2.739, 17.988], [2.522, 3.164, 19.47], [9.276, 8.27, 20.1], [2.285, 7.265, 23.905], [10.353, 7.315, 15.398], [5.784, 0.576, 22.378], [9.285, 7.265, 23.904], [5.8, 0.184, 20.326], [2.586, 9.281, 15.142], [4.033, 4.411, 21.897], [0.523, 9.36, 19.853], [7.535, 9.662, 21.893], [3.805, 9.983, 16.547], [4.034, 9.662, 21.895], [2.929, 6.447, 16.397], [2.283, 9.707, 23.853], [2.285, 0.576, 22.379], [0.536, 6.94, 22.09], [9.286, 0.577, 22.377], [5.785, 2.016, 23.903], [5.785, 4.457, 23.855], [7.783, 2.706, 17.616], [9.412, 5.552, 20.202], [7.535, 3.161, 23.479], [4.036, 1.689, 22.09], [4.532, 7.183, 14.306], [4.035, 6.938, 22.092], [7.533, 4.412, 21.896], [2.282, 4.456, 23.856], [7.454, 4.057, 19.711], [9.286, 5.826, 22.38], [9.329, 6.873, 18.677], [9.26, 3.033, 19.839], [3.06, 8.828, 18.062], [2.143, 1.44, 18.442], [4.148, 4.366, 19.848], [9.285, 4.455, 23.852], [2.216, 8.218, 20.214], [9.292, 1.458, 18.462], [5.786, 9.707, 23.852], [0.564, 4.173, 19.666], [2.302, 6.965, 18.62], [4.036, 3.161, 23.48], [6.011, 5.629, 20.203], [9.728, 7.318, 13.294], [9.721, 4.244, 15.656], [0.501, 9.442, 15.963], [6.986, 2.162, 12.573], [3.041, 5.18, 12.056], [0.97, 5.59, 15.84], [4.319, 9.254, 13.385], [7.622, 4.27, 16.128], [0.491, 0.159, 18.295], [4.082, 5.939, 18.614], [0.476, 2.361, 15.498], [6.858, 10.336, 12.492], [7.695, 0.138, 18.176], [1.708, 4.2, 14.251], [4.052, 0.636, 18.283], [5.655, 5.675, 16.35], [0.443, 8.056, 18.102], [7.136, 2.6, 14.777], [7.201, 0.9, 16.167]]}, "structure_after_r2SCAN": {"cell_angstrom": [10.5, 10.5, 29.0], "elements": "O O O O O Si O Si O O O O Si O Si O Si O Si O O O O Si O Si Si Si O Si O O O Si O Si Si O Si Si O O Si O O Si O Si O O O O O O O Si Si O O O O Si O O O O O O Si O O Si O O O O Hf O Hf Hf Hf Hf O O O O O O O Hf O O O O O O Hf O Hf Hf O O O O O O Hf O O O O Hf O Hf O O O Hf O Hf O O O O Hf O O O O O Hf Hf Hf O O Hf Hf O O Hf O Hf Hf Hf O Y O Y La O Y La Y O O Y O O O O O O O Y", "tags": "11101000101010011001111111101001000111111101001000110011101000000100001011211122222121222121112122121111212211212121222222112212221211111211211211111111111111111111", "positions_angstrom": [[3.931, 1.898, 9.997], [2.423, 7.851, 9.878], [5.644, 5.769, 11.376], [7.817, 4.798, 7.861], [8.619, 3.153, 11.344], [1.522, 1.25, 6.11], [5.402, 3.393, 7.604], [4.64, 0.647, 6.242], [5.338, 7.909, 16.602], [2.52, 8.545, 5.29], [4.049, 4.675, 9.635], [1.077, 5.396, 6.591], [4.432, 0.549, 9.292], [9.558, 6.74, 7.822], [8.636, 4.002, 6.705], [9.522, 0.834, 8.977], [1.279, 8.338, 10.942], [3.071, 0.876, 5.996], [10.462, 2.067, 8.464], [0.769, 7.188, 11.894], [0.392, 4.38, 12.002], [7.509, 6.643, 9.654], [4.391, 0.984, 12.51], [9.946, 3.84, 10.774], [9.993, 0.443, 11.588], [1.896, 4.123, 12.554], [4.761, 6.674, 15.65], [1.106, 8.886, 6.008], [7.926, 6.697, 12.327], [4.436, 5.568, 5.609], [0.708, 10.421, 5.548], [1.772, 9.595, 11.946], [4.964, 9.688, 5.608], [10.241, 6.297, 6.403], [1.336, 2.779, 5.505], [6.762, 9.684, 11.007], [4.371, 4.855, 11.2], [8.136, 9.572, 10.202], [3.805, 2.126, 11.606], [9.599, 10.249, 10.166], [2.35, 2.7, 11.917], [0.363, 2.881, 9.798], [2.011, 4.146, 6.137], [0.123, 9.013, 10.006], [1.316, 8.785, 7.634], [4.153, 4.334, 8.089], [5.591, 10.321, 15.215], [5.995, 3.208, 6.08], [0.04, 7.7, 5.625], [4.352, 5.691, 7.23], [9.601, 5.128, 9.853], [6.072, 8.223, 11.193], [7.597, 3.036, 5.974], [9.241, 5.176, 5.736], [3.092, 10.166, 9.225], [0.535, -0.084, 12.748], [6.873, 6.782, 11.147], [9.753, 3.099, 7.446], [5.671, 10.51, 10.159], [5.626, 4.54, 5.215], [3.855, 8.33, 7.529], [4.02, 8.399, 5.899], [4.667, 7.1, 5.163], [5.421, 1.825, 5.476], [1.115, 1.322, 7.655], [1.042, 1.053, 13.712], [2.792, 3.655, 7.49], [5.012, 0.698, 7.826], [2.661, 8.774, 8.552], [3.067, 4.83, 5.095], [4.869, 3.405, 11.812], [8.626, 5.834, 8.791], [9.764, 0.762, 16.09], [8.014, 5.279, 17.981], [2.616, 1.857, 23.714], [0.936, 5.418, 17.957], [4.368, 9.518, 19.609], [5.893, 8.184, 19.338], [7.866, 8.255, 23.287], [2.614, 5.669, 22.192], [0.865, 8.256, 23.29], [0.866, 3.004, 23.289], [7.866, 6.782, 21.899], [9.602, 0.174, 20.041], [0.865, 9.506, 21.705], [6.006, 3.055, 19.326], [0.866, 1.533, 21.9], [6.117, 7.11, 23.713], [0.866, 4.256, 21.707], [6.299, 6.642, 18.055], [9.613, 9.549, 23.66], [2.541, 0.202, 20.038], [2.485, 5.401, 20.06], [10.246, 9.344, 13.693], [9.614, 1.857, 23.713], [8.005, 7.807, 17.995], [4.366, 8.255, 23.29], [7.864, 1.532, 21.899], [7.73, 9.313, 19.556], [6.115, 5.668, 22.191], [2.513, 0.948, 16.295], [0.811, 2.606, 17.831], [2.853, 3.037, 19.264], [9.604, 8.124, 19.911], [2.615, 7.108, 23.716], [10.462, 7.241, 15.337], [6.114, 0.419, 22.189], [9.615, 7.108, 23.715], [6.132, 0.038, 20.134], [2.812, 9.162, 15.017], [4.363, 4.254, 21.708], [0.856, 9.214, 19.666], [7.865, 9.506, 21.703], [4.076, 9.859, 16.394], [4.363, 9.505, 21.706], [3.214, 6.333, 16.206], [2.613, 9.55, 23.664], [2.615, 0.42, 22.19], [0.866, 6.783, 21.9], [9.615, 0.42, 22.188], [6.115, 1.859, 23.714], [6.115, 4.3, 23.666], [8.071, 2.578, 17.482], [9.726, 5.41, 20.009], [7.865, 3.004, 23.29], [4.366, 1.532, 21.9], [4.784, 7.116, 14.114], [4.365, 6.781, 21.903], [7.863, 4.256, 21.706], [2.612, 4.299, 23.666], [7.773, 3.917, 19.528], [9.616, 5.669, 22.19], [9.641, 6.744, 18.491], [9.576, 2.896, 19.671], [3.381, 8.691, 17.912], [2.461, 1.308, 18.277], [4.475, 4.231, 19.662], [9.615, 4.298, 23.663], [2.536, 8.064, 20.047], [9.59, 1.326, 18.29], [6.116, 9.55, 23.663], [0.878, 4.035, 19.486], [2.627, 6.82, 18.45], [4.365, 3.004, 23.291], [6.319, 5.488, 20.018], [9.72, 7.289, 13.282], [9.98, 4.162, 15.545], [0.74, 9.379, 15.859], [6.948, 2.163, 12.505], [3.012, 5.212, 12.001], [1.194, 5.559, 15.689], [4.42, 9.197, 13.23], [7.892, 4.151, 15.993], [0.803, 0.016, 18.097], [4.402, 5.788, 18.411], [0.769, 2.29, 15.399], [6.938, 10.33, 12.455], [8.008, -0.008, 17.999], [1.873, 4.079, 14.166], [4.371, 0.506, 18.108], [5.953, 5.583, 16.133], [0.781, 7.912, 17.933], [7.334, 2.495, 14.678], [7.453, 0.783, 16.031]]}, "run_times": ["melt and quench of 2 cells with the learned potential PET-MAD, 64 runs (164 atoms): 2,254 to 5,238 s each on 4 vCPUs (AMD EPYC, Intel Xeon).", "r²SCAN relaxation, 128 runs (164 atoms): 128 to 759 s each on 16 vCPUs (AMD EPYC, Intel Xeon).", "HSE06 single point, 4 runs (164 atoms): 476 to 512 s each on 16 vCPUs (AMD EPYC)."]}